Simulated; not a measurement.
{"formula": "Na3LuBr6", "space_group": "P-31c", "property": "relaxed structure and formation energy", "method": {"name": "r²SCAN+rVV10", "program": "dft"}, "notes": ["A learned potential took the relaxation's first steps, and DFT finished it. No distortion of lower symmetry was looked for, except any that an order of spins or orbitals brings, so the crystal may be unstable against one.", "The hull is built from a list of measured and predicted phases of these elements, in the same method. Most of those were relaxed by a learned potential and then loosely by DFT, which in a few left the potential's cell as it was.", "A label such as Na1 counts that element's sites, in the structure's order.", "The formation energy is relative to bcc Na, hcp Lu (ferromagnetic in r²SCAN+rVV10, unlike the real metal; the moments lower that metal by about 25 meV per Lu atom) and solid Br₂.", "The gap of a halide in r²SCAN+rVV10 is typically 25 to 35% too narrow, by our tests."], "structure": {"cell": {"a": 7.223, "c": 13.21}, "sites": [["Na", "2a", 0, 0, 0.25], ["Na", "4f", "1/3", "2/3", 0.5329], ["Lu", "2c", "1/3", "2/3", 0.25], ["Br", "12i", 0.0371, 0.354, 0.1265]], "relaxed_in": "r²SCAN+rVV10", "before_relaxation": {"source": "a guess, made by putting other elements into another crystal's structure, and relaxing or resizing it with learned potentials", "space_group": "P-31c", "cell": {"a": 7.316, "c": 13.279}, "sites": [["Na", "2a", 0, 0, 0.25], ["Na", "4f", "1/3", "2/3", 0.5348], ["Lu", "2c", "1/3", "2/3", 0.25], ["Br", "12i", 0.0407, 0.3575, 0.1272]]}}, "values": {"formation_energy_eV_per_atom": -1.898, "energy_above_hull_meV_per_atom": 7, "cohesive_energy_eV_per_atom": 3.59, "band_gap_eV": 5.28, "gap_is_direct": true, "least_direct_gap_eV": 5.28, "density_g_per_cm3": 4.02, "volume_Å3_per_atom": 29.85, "magnetic_order": "none", "dimensions_of_bonding": 3, "is_polar": false, "nearest_neighbours_Å": {"Lu–Br": 2.74, "Na–Br": 2.88}, "neighbours": {"Na1": "6 Br at 2.93 Å [NaBr₆ octahedron, angles 82 to 95°]", "Na2": "6 Br (3 at 2.88 and 3 at 3.05 Å) [NaBr₆ octahedron, angles 77 to 103°]", "Lu": "6 Br at 2.74 Å [LuBr₆ octahedron, angles 88 to 95°]", "Br": "1 Lu at 2.74 Å and 3 Na (1 at 2.88, 1 at 2.93 and 1 at 3.05 Å)"}, "shortest_distances_of_other_pairs_Å": {"Na–Lu": 3.74}, "lowest_mixture_of_other_formulas": [{"formula": "NaBr", "space_group": "Fm-3m", "share_of_atoms": 0.6, "formation_energy_eV_per_atom": -1.8, "structure_is_from": "the Materials Project"}, {"formula": "LuBr3", "space_group": "C2/m", "share_of_atoms": 0.4, "formation_energy_eV_per_atom": -2.062, "structure_is_by_analogy": true}], "energy_above_that_mixture_meV_per_atom": 7}, "notes_on_the_results": {"notes": ["Through its 6 Br, Na1 shares edges with 3 Lu, and corners with 12 Na (Na–Br–Na 121 to 139°). Through its 6 Br, Na2 shares a face with 1 Lu, edges with 3 Na, and corners with 6 Na (Na–Br–Na 121 to 139°) and 3 Lu. Through its 6 Br, Lu shares faces with 2 Na, edges with 3 Na, and corners with 6 Na.", "Another structure of this formula, one from the Materials Project in space group P2_1/c, lies 1 meV per atom above the crystal, which counts as a tie, and its volume is about 6% smaller.", "The relaxed crystal is itself among the listed phases, one built by analogy with a form of Na₃ScBr₆.", "No moments survive from a start with parallel spins.", "The band gap is direct, at Γ."], "on_the_method": {"known_error": "On compounds with a large volume per atom in our tests, it missed measured formation enthalpies by 0.06 eV per atom and volumes by 1.7% on average. Its competing phases and elements may have used any of our builds. Put on one zero, their energies agreed within 0.13 meV per atom in nine of ten, but about one magnetic run in fifty ended in another state."}}, "run_times": {"relaxation_and_ground_state": ["The learned potential PET-MAD, first guess at the structure, which DFT may not use (20 atoms): 13 s on 4 vCPUs (AMD EPYC).", "r²SCAN+rVV10 single point, 2 runs (20 atoms): 14 s (32 k-points, spin-polarised) and 15 s (75 k-points) on 16 vCPUs (Intel Xeon).", "r²SCAN+rVV10 relaxation (20 atoms, 32 k-points, 5 steps): 11 s on 16 vCPUs (Intel Xeon).", "r²SCAN+rVV10 single point with band energies (20 atoms, 32 k-points, bands at 24 k-points): 12 s on 16 vCPUs (Intel Xeon).", "r²SCAN+rVV10 single point with band energies (20 atoms, 32 k-points, bands at 3 k-points): 22 s on 4 vCPUs (Intel Xeon).", "Together these used 16 vCPU-minutes."]}}